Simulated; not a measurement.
{"formula": "Mg3NiPd12", "space_group": "P4/mmm", "property": "plasma frequency and Fermi velocity", "method": {"name": "r²SCAN", "program": "The DFT code and BoltzTraP2 26.3.1", "known_error": "In our tests on 28 metals, its plasma frequencies missed the measured ones by 13% in the median and were mostly too high, most of all in the magnets Fe and FeSn, at 1.7 and 2.6 times the measured."}, "notes": ["BoltzTraP2 interpolated the bands from 10584 irreducible k-points. The sums over the Fermi surface are at 300 K, without spin–orbit coupling. The plasma frequency is Drude's, unscreened. All electrons are taken to have one mean free path λ, which isn't calculated. Correlations that make electrons heavier are left out.", "These are the figures of the magnetic order that is given, and can change much with that order.", "The remaining notes are on the crystal's structure and ground state.", "r²SCAN can give a metal moments that are too large, or that the real one lacks, and can choose the wrong order."], "caution": "The crystal's structure or ground state is in some doubt; see the notes after the results.", "structure": {"cell": {"a": 3.897, "c": 15.682}, "sites": [["Mg", "1a", 0, 0, 0], ["Mg", "2g", 0, 0, 0.2536], ["Ni", "1b", 0, 0, 0.5], ["Pd", "1c", 0.5, 0.5, 0], ["Pd", "1d", 0.5, 0.5, 0.5], ["Pd", "2h", 0.5, 0.5, 0.2544], ["Pd", "4i", 0, 0.5, 0.1272], ["Pd", "4i", 0, 0.5, 0.3815]], "relaxed_in": "r²SCAN", "starting_structure": "a calculated one from the Alexandria database"}, "values": {"plasma_frequency_eV": 4.65, "rms_fermi_velocity_1e5_m_per_s": 3.49, "resistivity_times_mean_free_path_1e-16_ohm_m2": 10.1, "lowest_plasma_frequency_eV": 4.33, "highest_plasma_frequency_eV": 4.8, "resistivity_times_mean_free_path_along_best_axis_1e-16_ohm_m2": 9.61, "resistivity_times_mean_free_path_along_worst_axis_1e-16_ohm_m2": 11.4, "spin_polarisation_of_current_percent": 23}, "ground_state": {"method": "r²SCAN", "program": "dft", "energy_above_hull_meV_per_atom": 27, "magnetic_order": "ferromagnetic", "kind_of_order_is_decided_in_this_method": false}, "notes_on_the_results": {"notes": ["The plasma frequency is 4.80 eV in the ab plane and 4.33 along c, with a root mean square of 4.65.", "The resistivity times λ is 9.61 × 10⁻¹⁶ Ω m² in the ab plane and 11.4 along c, with a harmonic mean of 10.1.", "The mean plasma frequency is 3.64 eV for the majority spin and 2.88 eV for the minority spin, which add in squares. In these sums the two spins have 0.37 and 0.64 states per eV and atom, with root-mean-square velocities of 4.53 and 2.72 × 10⁵ m/s. With one relaxation time, the current's spin polarisation is 23%, in favour of the majority spin.", "The remaining notes are on the crystal's structure and ground state.", "The magnetic order is undecided, since the lowest states are too close to rank with confidence."]}, "run_times": {"this_property": ["r²SCAN single point with band energies, 72 runs (16 atoms, 1,152 k-points, spin-polarised): from 99 s (bands at 160 k-points) to 6.2 min (bands at 294 k-points) on 16 vCPUs, summing to 4.4 h.", "BoltzTraP2, band interpolation and Boltzmann transport, 5 runs (16 atoms, 27 bands): from 11 s (44 irreducible k-points) to 37 s (1,467 irreducible k-points) on 4 vCPUs (Intel Xeon), summing to 99 s.", "BoltzTraP2, band interpolation and Boltzmann transport, 2 runs (16 atoms, 27 bands): 92 s (3,900 irreducible k-points) and 12 min (10,584 irreducible k-points) on 32 vCPUs.", "Together these used 77 vCPU-hours."]}}